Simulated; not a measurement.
{"formula": "Sc5MgGa3", "space_group": "P6_3/mcm", "property": "orbital make-up of the electronic states", "method": {"name": "r²SCAN, with Löwdin's projections of the states", "program": "our DFT code", "known_error": "In our tests on 61 crystals, our DFT code and VASP agreed within 0.05 eV on a centre and 1 point on a share nine times in ten, but another choice of orbitals often changes a share by 10 to 60% of itself, and typically moves a centre by 0.1 eV, or by 0.3 for an early metal's d and 0.7 for a metal's p."}, "notes": ["Our DFT code projects the states on free atoms' orbitals, made orthogonal by Löwdin's method, and our own script averages over energy, so counts and shares are approximate.", "A shell's centre is the mean energy of the middle 80% of its filled states, over all its element's atoms, and its marks are the means around their 10% and 90% points. Its count includes its share of the bonds, so a formally empty shell has one too.", "Energies are from the Fermi level, and states are counted down to −17 eV. A shell may have gaps between its marks, so its centre is a mean and needn't be a level. Weight in a distant band can pull a mark far out, and the centre too.", "Densities of states are of both spins, and are converged to about 5%, except beside narrow peaks and in dips. Those at the Fermi level are averaged over about 0.1 eV, so beside a steep edge they take in its tail.", "The rest of the states lies in shells that aren't named, such as most elements' outer s, or in no orbital, as between the atoms. Most metals' empty p shells aren't projected on, so their neighbours' counts and shares take in part of that weight.", "The d shell of Sc is wide enough to take in part of the neighbours' states, so its weight in the filled states and at the Fermi level can be too high."], "caution": "The crystal's structure or ground state is in some doubt; see the notes after the results.", "values": {"filled_shells": {"Sc 3d": {"electrons_per_atom": 1.9, "centre_eV": -1.46, "lower_mark_eV": -4.5, "upper_mark_eV": -0.3}, "Ga 4s": {"electrons_per_atom": 1.3, "centre_eV": -6.49, "lower_mark_eV": -7.6, "upper_mark_eV": -4.2}, "Ga 4p": {"electrons_per_atom": 2.9, "centre_eV": -2.01, "lower_mark_eV": -4.0, "upper_mark_eV": -0.8}}, "states_at_the_fermi_level_per_eV_per_atom": 0.54, "mean_states_per_eV_per_atom_in_ranges_from_the_fermi_level": {"−1.5 to 0 eV": 0.69, "−0.3 to 0 eV": 0.53, "0 to 0.3 eV": 0.76, "0 to 1.5 eV": 0.81}, "shares_at_the_fermi_level_percent": {"Sc 3d": 84, "Ga 4p": 8, "the rest": 8}, "states_at_the_fermi_level_per_eV_per_atom_of_its_element": {"Sc 3d": 0.81, "Ga 4s": 0.004, "Ga 4p": 0.13}}, "structure": {"cell": {"a": 8.32, "c": 6.015}, "sites": [["Sc", "4d", "1/3", "2/3", 0], ["Sc", "6g", 0.3177, 0, 0.25], ["Mg", "2b", 0, 0, 0], ["Ga", "6g", 0.6516, 0, 0.25]], "relaxed_in": "r²SCAN", "starting_structure": "a calculated one from the Open Quantum Materials Database"}, "ground_state": {"method": "r²SCAN", "program": "our DFT code", "energy_above_hull_meV_per_atom": 7, "magnetic_order": "antiferromagnetic", "kind_of_order_is_decided_in_this_method": false}, "notes_on_the_results": {"notes": ["Within 1.5 eV of the Fermi level the density of states, per eV and atom and averaged over about 0.1 eV, is highest (1.00) at −0.85 eV. It stays above half of that from −2.08 to −0.63 eV, which reaches beyond those 1.5 eV. Within 1.5 eV of the Fermi level it is lowest (0.35) at −0.50 eV.", "The remaining notes are on the crystal's structure and ground state.", "The magnetic order is undecided, since the lowest states are too close to rank with confidence. DFT often gives a metal weak moments that the real one lacks, so this one's may not be real.", "In its magnetic order, a distortion strains the crystal by up to 0.3% and shifts atoms by up to 0.02 Å, which is averaged out in the structure that is given."]}, "run_times": {"this_property": ["Our DFT code, r²SCAN single point with density of states (36 atoms, 90 k-points, 440-point k-mesh for the density of states, spin-polarised): 8.2 min on 16 vCPUs (AMD EPYC)."]}}